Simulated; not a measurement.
{"formula": "MgAu2In", "space_group": "Pm", "property": "Bader charges", "method": {"name": "r²SCAN, with Bader's analysis of the density", "program": "our DFT code", "known_error": "In our tests on over 100 crystals, our DFT code's and VASP's mean charges of an element differed by 0.01 e in the median, and by about 0.3 e at most, in perchlorates, where our DFT code's match a calculation with all the electrons."}, "notes": ["Sites are numbered by element in the order of the structure's list, and are given only where an element's atoms differ by 0.05 e or more.", "A Bader charge is not an oxidation state: in a salt it's usually smaller, and in an alloy it also counts how the atoms share the space.", "Our own script averages the atoms' charges, and gives any maximum of the density on a bond between two like atoms of a non-metal or metalloid to those atoms.", "Electrons between the atoms, as in an electride, count as an atom's unless the density has a maximum there.", "The values leave out spin–orbit coupling.", "The remaining notes are on the crystal's structure and ground state.", "The crystal's structure is within 0.1 Å of space group Amm2."], "caution": "The crystal's structure or ground state is in some doubt; see the notes after the results.", "structure": {"cell": {"a": 3.369, "b": 4.402, "c": 5.542, "beta": 107.09}, "sites": [["Mg", "1a", 0, 0, 0], ["Au", "1a", 0.2686, 0, 0.5364], ["Au", "1b", 0.4426, 0.5, 0.8758], ["In", "1b", 0.7014, 0.5, 0.3922]], "relaxed_in": "r²SCAN", "starting_structure": "a calculated one from the Alexandria database"}, "values": {"mean_charges_e": {"Mg": 1.61, "Au": -1.15, "In": 0.69}, "charges_of_unlike_sites_e": {"Au1": -1.06, "Au2": -1.24}, "mean_basin_volumes_Å3": {"Mg": 6.4, "Au": 26.8, "In": 18.5}}, "ground_state": {"method": "r²SCAN", "program": "our DFT code", "energy_above_hull_meV_per_atom": 36, "magnetic_order": "none"}, "notes_on_the_results": {"notes": ["The remaining notes are on the crystal's structure and ground state.", "Another structure of this formula, one built by analogy with a form of MgAu₂Ga, in space group P6_3/mmc, lies 6 meV per atom below the crystal."]}, "run_times": {"this_property": ["Our DFT code, r²SCAN single point with Bader charges (4 atoms, 2,700 k-points): 34 s on 16 vCPUs (Intel Xeon)."]}}